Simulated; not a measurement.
{"formula": "Hg3ZrSe2Br6", "space_group": "P-3m1", "property": "orbital make-up of the electronic states", "method": {"name": "r²SCAN+rVV10, with Löwdin's projections of the states", "program": "our DFT code", "known_error": "In our tests on 61 crystals, our DFT code and VASP agreed within 0.05 eV on a centre and 1 point on a share nine times in ten, but another choice of orbitals often changes a share by 10 to 60% of itself, and typically moves a centre by 0.1 eV, or by 0.3 for an early metal's d and 0.7 for a metal's p."}, "notes": ["Our DFT code projects the states on free atoms' orbitals, made orthogonal by Löwdin's method, and our own script averages over energy, so counts and shares are approximate.", "A shell's centre is the mean energy of the middle 80% of its filled states, over all its element's atoms, and its marks are the means around their 10% and 90% points. Its count includes its share of the bonds, so a formally empty shell has one too.", "Energies are from the valence-band top, and states are counted down to −17 eV. A shell may have gaps between its marks, so its centre is a mean and needn't be a level. Weight in a distant band can pull a mark far out, and the centre too.", "The shares of the highest filled and the lowest empty state are means over any states that are degenerate with them. Those within 0.3 eV can differ, since a flatter band nearby can outweigh that state.", "The rest of the states lies in shells that aren't named, such as most elements' outer s, or in no orbital, as between the atoms. Most metals' empty p shells aren't projected on, so their neighbours' counts and shares take in part of that weight.", "These states are calculated without spin–orbit coupling, which would split Br 4p, Hg 5d and Se 4p.", "The remaining notes are on the crystal's structure and ground state.", "The gap of a halide in r²SCAN+rVV10 is typically 25 to 35% too narrow, by our tests."], "structure": {"cell": {"a": 7.736, "c": 7.337}, "sites": [["Hg", "3e", 0.5, 0, 0], ["Zr", "1b", 0, 0, 0.5], ["Se", "2d", "1/3", "2/3", 0.1644], ["Br", "6i", 0.1619, 0.8381, 0.7014]], "relaxed_in": "r²SCAN+rVV10", "starting_structure": "a calculated one from the Alexandria database"}, "values": {"filled_shells": {"Hg 5d": {"electrons_per_atom": 9.9, "centre_eV": -5.86, "lower_mark_eV": -6.6, "upper_mark_eV": -5.1}, "Zr 4d": {"electrons_per_atom": 2.5, "centre_eV": null, "lower_mark_eV": null, "upper_mark_eV": -1.5}, "Se 4p": {"electrons_per_atom": 4.6, "centre_eV": -2.09, "lower_mark_eV": null, "upper_mark_eV": -0.6}, "Br 4p": {"electrons_per_atom": 5.5, "centre_eV": -1.64, "lower_mark_eV": -3.4, "upper_mark_eV": -0.5}}, "shares_within_0.3_eV_of_the_valence_band_top_percent": {"Br 4p": 79, "Se 4p": 12, "Hg 5d": 4, "Zr 4d": 1, "the rest": 4}, "shares_within_0.3_eV_of_the_conduction_band_bottom_percent": {"Zr 4d": 49, "Se 4p": 17, "Br 4p": 7, "Hg 5d": 2, "the rest": 25}, "shares_of_the_highest_filled_state_percent": {"Br 4p": 83, "Se 4p": 9, "Hg 5d": 3, "Zr 4d": 1, "the rest": 3}, "shares_of_the_lowest_empty_state_percent": {"Zr 4d": 45, "Se 4p": 21, "Br 4p": 3, "Hg 5d": 2, "the rest": 28}}, "ground_state": {"method": "r²SCAN+rVV10", "program": "our DFT code", "energy_above_hull_meV_per_atom": 13, "magnetic_order": "none"}, "notes_on_the_results": {"notes": ["Part of Zr 4d lies far down, among the s bands, which pull its lower mark down to −10.3 eV, and can pull its centre too, which comes out at −2.86 eV, so neither is given as a value.", "Part of Se 4p lies far down, among the s bands, which pull its lower mark down to −5.8 eV, so that isn't given as a value.", "The remaining notes are on the crystal's structure and ground state.", "The crystal lies 13 meV per atom above another structure of this formula, a measured one (COD 1534930) in space group P2_1/c."]}, "run_times": {"this_property": ["Our DFT code, r²SCAN+rVV10 single point with density of states (12 atoms, 4×4×4 k-mesh, 648-point k-mesh for the density of states): 24 s on 16 vCPUs (Intel Xeon)."]}}